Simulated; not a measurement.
{"formula": "LiCrCl4", "space_group": "Imma", "property": "phonon spectrum", "method": {"name": "harmonic phonons by finite displacements in r²SCAN+U", "program": "The DFT code for the forces and phonopy 4.13 for the interpolation, with our own scripts for the force constants and sums", "known_error": "In our tests of r²SCAN on magnetic insulators, mostly with a U, the highest optical frequency at Γ, without any longitudinal shift, was typically 1% from the measured one and at worst 35% (17 crystals), and the entropy, which lacks the spins' part, up to 22% too low (4)."}, "notes": ["The force constants are from frozen waves at 5 distinct wavevectors, on a superlattice that is at least 13 Å across.", "The LO–TO splitting is from Born charges and ε∞ found by perturbation theory with PBEsol+U, on the crystal as relaxed in PBEsol+U, with a U of 2.8 eV on Cr, so the longitudinal modes and the highest frequency are less sure than the rest.", "The optical frequencies at Γ are without the shift of the longitudinal modes.", "The sums over the modes are given whether or not the crystal survives to each temperature, and leave out anharmonicity, thermal expansion and the spins' part.", "An instability between the calculated wavevectors could be missed, as could a weak one to a uniform strain.", "The Debye temperature is that of a Debye spectrum with the same mean frequency, and can lie far from the usual one, which rests on the sound waves.", "The dispersion's lines are in the reciprocal axes of the conventional cell, and run from Γ up to the wave that doubles the primitive cell. A point with * is interpolated, which is least sure for the lowest branches, and can make a real mode imaginary. At ζ = 0 the longitudinal modes have their shift for that direction.", "Wavevectors q are in the reciprocal axes of the conventional cell.", "The remaining notes are on the crystal's structure and ground state.", "In our tests on five chlorides and bromides, the gap in r²SCAN with a U was up to 1.5 eV too narrow.", "r²SCAN+U can choose the wrong magnetic order, or give one to a crystal that really has none."], "values": {"has_imaginary_modes": false, "highest_frequency_cm-1": 398, "optical_frequencies_at_gamma_cm-1": [110, 112, 118, 127, 129, 133, 137, 155, 167, 167, 191, 202, 207, 213, 222, 222, 226, 226, 227, 237, 244, 249, 259, 260, 264, 267, 281, 285, 288, 348, 360, 377, 386], "highest_longitudinal_frequency_at_gamma_cm-1": 398, "frequencies_at_zone_boundary_cm-1": {"q = (0, 1/2, 1/2)": [36, 37, 68, 88, 106, 117, 127, 127, 149, 153, 157, 168, 181, 190, 191, 204, 213, 214, 217, 225, 226, 232, 235, 254, 259, 264, 267, 276, 276, 283, 288, 331, 337, 352, 353, 389], "q = (0, 0, 1)": [49, 56, 69, 74, 99, 112, 123, 132, 150, 162, 168, 177, 182, 186, 190, 205, 207, 209, 213, 224, 227, 232, 239, 247, 258, 263, 276, 277, 280, 302, 311, 328, 334, 344, 347, 368], "q = (1/2, 0, 1/2)": [54, 54, 75, 79, 98, 116, 123, 131, 153, 162, 163, 166, 175, 178, 191, 199, 206, 213, 222, 227, 228, 230, 240, 244, 248, 267, 271, 280, 282, 302, 310, 315, 321, 355, 358, 393], "q = (1/2, 1/2, 0)": [65, 65, 79, 79, 113, 113, 122, 122, 156, 156, 167, 167, 184, 184, 187, 187, 209, 209, 226, 226, 227, 227, 241, 241, 263, 263, 280, 280, 290, 290, 313, 313, 336, 336, 364, 364]}, "dispersion_cm-1": {"(ζ, 0, 0)": {"ζ = 0": [0, 0, 0, 110, 112, 118, 127, 129, 133, 137, 155, 167, 167, 191, 202, 207, 213, 222, 222, 226, 226, 227, 237, 244, 249, 259, 260, 267, 281, 285, 288, 334, 348, 360, 386, 388], "ζ = 1/2*": [52, 67, 70, 85, 88, 114, 129, 131, 156, 158, 159, 171, 174, 182, 188, 198, 207, 212, 222, 229, 229, 231, 235, 245, 248, 267, 278, 280, 284, 296, 301, 316, 342, 344, 365, 383], "ζ = 1": [49, 56, 69, 74, 99, 112, 123, 132, 150, 162, 168, 177, 182, 186, 190, 205, 207, 209, 213, 224, 227, 232, 239, 247, 258, 263, 276, 277, 280, 302, 311, 328, 334, 344, 347, 368]}, "(0, ζ, 0)": {"ζ = 0": [0, 0, 0, 110, 112, 118, 127, 129, 133, 137, 155, 167, 167, 191, 202, 207, 213, 222, 222, 226, 226, 227, 237, 244, 249, 259, 260, 264, 281, 285, 288, 321, 348, 368, 377, 386], "ζ = 1/2*": [39, 51, 60, 90, 103, 122, 124, 127, 143, 156, 159, 172, 173, 191, 193, 202, 213, 216, 216, 224, 226, 230, 242, 252, 259, 263, 264, 277, 280, 284, 285, 334, 334, 353, 363, 376], "ζ = 1": [49, 56, 69, 74, 99, 112, 123, 132, 150, 162, 168, 177, 182, 186, 190, 205, 207, 209, 213, 224, 227, 232, 239, 247, 258, 263, 276, 277, 280, 302, 311, 328, 334, 344, 347, 368]}, "(0, 0, ζ)": {"ζ = 0": [0, 0, 0, 110, 112, 118, 127, 129, 133, 137, 155, 167, 167, 191, 203, 207, 213, 222, 222, 226, 226, 227, 241, 244, 249, 259, 260, 264, 267, 285, 288, 327, 359, 360, 377, 398], "ζ = 1/2*": [34, 37, 42, 89, 103, 118, 126, 132, 140, 155, 160, 170, 173, 189, 200, 203, 213, 214, 216, 225, 226, 235, 235, 248, 259, 264, 266, 271, 279, 283, 289, 329, 353, 353, 362, 386], "ζ = 1": [49, 56, 69, 74, 99, 112, 123, 132, 150, 162, 168, 177, 182, 186, 190, 205, 207, 209, 213, 224, 227, 232, 239, 247, 258, 263, 276, 277, 280, 302, 311, 328, 334, 344, 347, 368]}}, "density_of_states": {"bin_width_cm-1": 20, "percent_of_modes": [0, 1, 3, 4, 4, 4, 5, 5, 9, 6, 9, 12, 6, 8, 8, 1, 4, 5, 3, 2]}, "mean_frequency_cm-1": 211, "mean_frequency_by_element_cm-1": {"Li": 262, "Cr": 243, "Cl": 191}, "debye_temperature_of_the_mean_frequency_K": 406, "widest_gap_cm-1": 0, "zero_point_energy_meV_per_atom": 39.3, "vibrational_free_energy_meV_per_atom": {"50 K": 39, "100 K": 36, "200 K": 21, "298 K": -3, "600 K": -121, "1000 K": -336}, "vibrational_entropy_J_per_K_mol_atoms": {"50 K": 2.4, "100 K": 8.2, "200 K": 19.9, "298 K": 28.5, "600 K": 45.0, "1000 K": 57.6}, "isochoric_heat_capacity_J_per_K_mol_atoms": {"50 K": 4.7, "100 K": 12.7, "200 K": 20.3, "298 K": 22.6, "600 K": 24.3, "1000 K": 24.7}, "isochoric_specific_heat_at_298_K_J_per_g_K": 0.676, "mean_on_site_force_constant_N_per_m": {"Li": 30, "Cr": 219, "Cl": 89}, "rms_displacement_along_one_axis_at_298_K_Å": {"Li": 0.165, "Cr": 0.109, "Cl": 0.125}, "rms_displacement_along_one_axis_at_0_K_Å": {"Li": 0.102, "Cr": 0.045, "Cl": 0.057}, "rms_displacement_by_axis_at_298_K_Å": {"Li": {"a": 0.163, "b": 0.163, "c": 0.168}, "Cr": {"a": 0.092, "b": 0.117, "c": 0.115}, "Cl": {"a": 0.115, "b": 0.131, "c": 0.13}}}, "structure": {"cell": {"a": 6.999, "b": 7.249, "c": 10.207}, "sites": [["Li", "4a", 0, 0, 0], ["Cr", "4c", 0.25, 0.25, 0.25], ["Cl", "8h", 0, 0.025, 0.253], ["Cl", "8i", 0.2438, 0.25, 0.022]], "relaxed_in": "r²SCAN+U (U = 1 eV on Cr)", "starting_structure": "a calculated one from the Alexandria database"}, "ground_state": {"method": "r²SCAN+U", "program": "dft", "energy_above_hull_meV_per_atom": 28, "magnetic_order": "antiferromagnetic"}, "notes_on_the_results": {"notes": ["The zone's boundary is listed only where a wave doubles the cell. The softest mode there has 69% of its kinetic energy on Cl and 29% on Cr.", "The spectrum has no gap wider than 6 cm⁻¹.", "The forces are those of its calculated antiferromagnetic order at 0 K."]}, "run_times": {"this_property": ["r²SCAN+U single point, 56 runs (spin-polarised): from 11 s (24 atoms, 64 k-points) to 2.4 min (48 atoms, 32 k-points) on 16 vCPUs, summing to 34 min.", "PBEsol+U single point (24 atoms, 24 k-points, spin-polarised): 33 s on 4 vCPUs (Intel Xeon).", "PBEsol+U single point (24 atoms, 90 k-points, spin-polarised): 12 s on 16 vCPUs (AMD EPYC).", "PBEsol+U relaxation (24 atoms, 24 k-points, spin-polarised, 5 steps): 10 s on 16 vCPUs (AMD EPYC).", "PBEsol+U single point with band energies, 2 runs (24 atoms, 90 k-points, spin-polarised): 15 s (bands at 44 k-points) and 61 s (bands at 26 k-points) on 16 vCPUs.", "PBEsol+U DFPT permittivity and Born charges with their ground state (24 atoms, 36 k-points, further k-points of its own for the field's response, spin-polarised): 31 s on 16 vCPUs (AMD EPYC).", "phonopy, phonon spectrum and thermal properties from given force constants (12 atoms): 4 s on 4 vCPUs (AMD EPYC).", "phonopy, phonon density of states from given force constants (12 atoms): 2 s on 4 vCPUs (AMD EPYC).", "phonopy, phonon dispersion from given force constants (12 atoms): 2 s on 4 vCPUs (AMD EPYC).", "Together these used 9.6 vCPU-hours."]}}